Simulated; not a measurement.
{"formula": "Co2Sn3Te3", "space_group": "R-3", "property": "surface energy and band edges", "of": {"face": "(1 1 -2 0)", "terminations": ["Te, with Sn3Te2 at 0.17 Å beneath it as cut", "2 Sn, with 2 Te at 0.11 Å beneath it as cut"]}, "method": {"name": "r²SCAN on a slab, with HSE06 for the band edges that are marked so", "program": "dft", "known_error": "In our tests on ten faces, ionisation energies were on average 0.4 eV off in HSE06 and 0.8 in r²SCAN, and up to 1.1 and 1.7 too low (MgO), and seven faces' affinities 0.3 and 0.4 eV off on average, and up to 0.9 and 1.2; the surface energy is untested."}, "notes": ["The slab has no spin, so any moment that Co would take up at the face is left out.", "The band edges given are the crystal's own.", "The surface stress is rough: in our test on one face of a metal, it went from 0.8 to 1.9 N/m with the mesh and the thickness.", "The slab's two sides differ, so its energy and stress are their means, and any pair of numbers is in the order of the terminations.", "The slab is bare and stoichiometric. A learned potential (PET-OMat) chose its cut and starting positions, from which r²SCAN relaxed it, with its middle held. A reconstruction may have been missed.", "The values leave out spin–orbit coupling."], "caution": "Some of these results are doubtful; see the notes after them.", "values": {"mean_surface_energy_J_per_m2": 0.9, "ionisation_energy_eV": [4.75, 4.82], "electron_affinity_eV": [4.02, 4.09], "ionisation_energy_hse06_eV": [4.85, 4.92], "electron_affinity_hse06_eV": [3.78, 3.85], "work_function_eV": [4.57, 4.64], "mean_tensile_surface_stress_averaged_over_directions_N_per_m": 0.1, "outer_atoms_move_out_from_slab_middle_A": [{"Te": -0.13}, {"Sn": {"least": -0.18, "greatest": -0.05}}]}, "structure": {"cell": {"a": 12.929, "c": 15.806}, "sites": [["Co", "6c", 0, 0, 0.2478], ["Co", "18f", 0.0007, 0.4986, 0.7538], ["Sn", "18f", 0.0047, 0.1635, 0.661], ["Sn", "18f", 0.0508, 0.2687, 0.9483], ["Te", "18f", 0.0115, 0.8376, 0.8341], ["Te", "18f", 0.0558, 0.4505, 0.1049]], "relaxed_in": "r²SCAN", "starting_structure": "a calculated one from the Materials Project", "slab": {"atoms": 96, "thickness_A": 19.4, "surface_cell": {"a": 9.14, "b": 12.91, "gamma": 90.1}}}, "ground_state": {"method": "r²SCAN", "program": "dft", "energy_above_hull_meV_per_atom": 0, "magnetic_order": "none"}, "notes_on_the_results": {"notes": ["The slab has no gap, because its faces have states of their own or charge passes between them. Moments or a larger reconstruction could open a gap and lower the energy.", "HSE06 was run on a mesh that is coarse for a slab with no gap, so its band edges are less sure.", "The cut breaks 3.4 Co–Sn (2.51 to 2.53 Å), 3.4 Co–Te (2.53 to 2.56 Å) and 3.4 Sn–Te (2.93 to 3.12 Å) bonds per nm², besides 3.4 Sn–Te (3.37 to 3.39 Å) contacts, for the two new faces together.", "Another cut of this face gives 0.92 J/m², as the mean of its two sides.", "The remaining notes are on the crystal's structure and ground state.", "Without spin–orbit coupling, a narrow gap in r²SCAN of a compound of Sb, Te, Hg or Tl can be too wide as well as too narrow."]}, "run_times": {"this_property": ["The learned potential PET-OMat, first guess at the structure, which DFT may not use (32 atoms): 12 s on 4 vCPUs (AMD EPYC).", "The learned potential PET-OMat, screening and relaxations of candidate slabs, 3 runs (at most 128 atoms): from 2.4 min (1 face) to 9.0 min (15 faces) on 16 vCPUs, summing to 14 min.", "r²SCAN single point, 32 runs: from 17 s (32 atoms, 4×4×4 k-mesh) to 20 min (192 atoms, 6 k-points, cell with vacuum) on 16 vCPUs, summing to 2.5 h.", "r²SCAN single point, 2 runs (192 atoms, 15 k-points, cell with vacuum): 19 to 20 min each on 32 vCPUs (Intel Xeon).", "r²SCAN relaxation in a fixed cell, 14 runs (cell with vacuum): from 94 s (64 atoms, 9 k-points, 6 steps) to 11 min (96 atoms, 12 k-points, 8 steps) on 16 vCPUs, summing to 63 min.", "r²SCAN relaxation in a fixed cell (192 atoms, 6 k-points, cell with vacuum, 5 steps): 7.8 min on 32 vCPUs (AMD EPYC).", "r²SCAN single point with band energies, 4 runs: from 11 s (32 atoms, 3×3×3 k-mesh, bands at 1 k-point) to 12 min (96 atoms, 30 k-points, bands at 14 k-points, cell with vacuum) on 16 vCPUs (AMD EPYC), summing to 19 min.", "r²SCAN single point with band energies (192 atoms, 15 k-points, bands at 10 k-points, cell with vacuum): 22 min on 32 vCPUs (Intel Xeon).", "HSE06 single point with band energies (32 atoms, 2×2×2 k-mesh, bands at 5 k-points): 42 s on 32 vCPUs (AMD EPYC).", "HSE06 single point (32 atoms, 2×2×2 k-mesh): 5.3 min on 16 vCPUs (Intel Xeon).", "HSE06 single point, 4 runs (64 atoms, cell with vacuum): from 13 min to 17 min (both of those: 6 k-points) on 16 vCPUs, summing to 60 min.", "Together these used 120 vCPU-hours.", "These runs were for 7 cuts of its faces together."]}}